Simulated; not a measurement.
{"material": "amorphous BYO₃ on GaN", "family": "amorphous insulators on GaN and silicon carbide", "design": {"channel": "GaN", "host": "Y", "guest": "B", "share": 0.5, "nitrogen": 0}, "what": "one periodic stack of amorphous BYO₃ and GaN(0001), with two interfaces", "formula": "Ga120Y24B24H18N120O81", "method": "Quenched from the melt with the learned potential PET-MAD, and partly relaxed in r²SCAN with the channel's inner planes held. The barriers use this stack's line-up, HSE06 edges for the channel, and dielectric-dependent PBE0 edges for the vibrating glass. The channel is two mirrored halves, whose backs are capped with hydrogen and face each other across a gap.", "check_against_measurements": {"summary": "Barriers for holes were compared with 18 photoemission values from three groups, mostly of simple oxides on GaN. A change of insulator within one group's values was 0.63 eV off, against 1.03 eV for predicting no change, but among the metal oxides alone it was hardly better than predicting no change. Barriers for electrons failed the same check (1.6 eV off, no better than no change), and oxynitrides, the interface's own dipole and the other properties are unchecked.", "properties": {"barrier for holes": {"bar": "missed, with an error in a change of 0.63 eV, where 0.5 was allowed and predicting no change gives 1.03", "least_change_taken_as_resolved": "0.65 eV"}}, "failed": {"barrier for electrons": "an error in a change of 1.63 eV, against a bar of 0.50 and 1.60 for predicting no change"}}, "known_limit": "Against 12 measured cases on GaN and SiC, ten of this method's conduction edges were within about 0.8 eV, as often high as low. MgO's was about 3 eV too low, and that of an oxide of Al and Ti 1.5 eV too high. So a change in the barrier for electrons between insulators was no better than predicting none.", "caveats": ["By our own rule, a cell is partly crystallised if its cations' strongest Bragg peak is over half a perfect crystal's. Glassy ones have 0.15 to 0.4 of it, and some lie between.", "The hybrid's gaps of these glasses can miss those of real films by about 2 eV either way. Silica's is 9.9 eV against a measured 8.9 (Afanas'ev and Stesmans, 2000), and MgO's barriers on GaN are 2.3 eV for holes and 0.1 for electrons, against a measured 1.2 and 2.8 (Supardan and colleagues, 2019)."], "quench_ps": 14.1, "partly_crystallised": false, "strongest_bragg_peak_of_the_cations": 0.182, "barriers_ev": {"electrons": 2.732, "holes": 1.311}, "r2scan_gap_at_one_k_point_ev": 2.38, "largest_force_left_ev_angstrom": 0.221, "structure_from_learned_potential": {"lattice_angstrom": [[9.567, 5.524, 0.0], [-9.567, 5.524, 0.0], [0.0, 0.0, 46.532]], "sites_fractional": [["Ga", 0.0015, 0.5, 0.6002], ["Ga", 0.1674, 0.8301, 0.602], ["Ga", 0.009, 0.0017, 0.6023], ["Ga", 0.1699, 0.3318, 0.6012], ["Ga", 0.335, 0.6663, 0.6043], ["Ga", 0.3332, 0.1643, 0.6024], ["Ga", 0.5023, 0.4997, 0.6059], ["Ga", 0.6729, 0.8374, 0.6004], ["Ga", 0.502, 0.9982, 0.6056], ["Ga", 0.6777, 0.3342, 0.6026], ["Ga", 0.8414, 0.6705, 0.6043], ["Ga", 0.8363, 0.1628, 0.6035], ["N", 0.1702, 0.6644, 0.5884], ["N", 0.335, 0.9979, 0.5898], ["N", 0.1718, 0.1685, 0.5873], ["N", 0.3376, 0.5001, 0.5901], ["N", 0.5012, 0.8324, 0.5895], ["N", 0.5061, 0.3337, 0.5915], ["N", 0.6706, 0.6656, 0.591], ["N", 0.8423, 0.0018, 0.5884], ["N", 0.6704, 0.1643, 0.5896], ["N", 0.8359, 0.5038, 0.5884], ["N", 0.0026, 0.8332, 0.5885], ["N", 0.0014, 0.3306, 0.5894], ["Ga", 0.1678, 0.6667, 0.5469], ["Ga", 0.3339, 0.9997, 0.5476], ["Ga", 0.1671, 0.1665, 0.5464], ["Ga", 0.3345, 0.5007, 0.5477], ["Ga", 0.4993, 0.8335, 0.5476], ["Ga", 0.5008, 0.3338, 0.5481], ["Ga", 0.6673, 0.6658, 0.548], ["Ga", 0.8352, 0.0009, 0.5468], ["Ga", 0.6667, 0.1656, 0.5476], ["Ga", 0.8332, 0.5009, 0.5468], ["Ga", 1.0, 0.8332, 0.547], ["Ga", 0.9998, 0.3321, 0.5471], ["N", 0.0, 0.5, 0.5334], ["N", 0.1667, 0.8333, 0.5334], ["N", 0.0, 0.0, 0.5334], ["N", 0.1667, 0.3333, 0.5334], ["N", 0.3333, 0.6667, 0.5334], ["N", 0.3333, 0.1667, 0.5334], ["N", 0.5, 0.5, 0.5334], ["N", 0.6667, 0.8333, 0.5334], ["N", 0.5, 0.0, 0.5334], ["N", 0.6667, 0.3333, 0.5334], ["N", 0.8333, 0.6667, 0.5334], ["N", 0.8333, 0.1667, 0.5334], ["Ga", 0.0, 0.5, 0.4913], ["Ga", 0.1667, 0.8333, 0.4913], ["Ga", 0.0, 0.0, 0.4913], ["Ga", 0.1667, 0.3333, 0.4913], ["Ga", 0.3333, 0.6667, 0.4913], ["Ga", 0.3333, 0.1667, 0.4913], ["Ga", 0.5, 0.5, 0.4913], ["Ga", 0.6667, 0.8333, 0.4913], ["Ga", 0.5, 0.0, 0.4913], ["Ga", 0.6667, 0.3333, 0.4913], ["Ga", 0.8333, 0.6667, 0.4913], ["Ga", 0.8333, 0.1667, 0.4913], ["N", 0.1667, 0.6667, 0.4776], ["N", 0.3333, 1.0, 0.4776], ["N", 0.1667, 0.1667, 0.4776], ["N", 0.3333, 0.5, 0.4776], ["N", 0.5, 0.8333, 0.4776], ["N", 0.5, 0.3333, 0.4776], ["N", 0.6667, 0.6667, 0.4776], ["N", 0.8333, 1.0, 0.4776], ["N", 0.6667, 0.1667, 0.4776], ["N", 0.8333, 0.5, 0.4776], ["N", 0.0, 0.8333, 0.4776], ["N", 1.0, 0.3333, 0.4776], ["Ga", 0.1667, 0.6667, 0.4355], ["Ga", 0.3333, 1.0, 0.4355], ["Ga", 0.1667, 0.1667, 0.4355], ["Ga", 0.3333, 0.5, 0.4355], ["Ga", 0.5, 0.8333, 0.4355], ["Ga", 0.5, 0.3333, 0.4355], ["Ga", 0.6667, 0.6667, 0.4355], ["Ga", 0.8333, 1.0, 0.4355], ["Ga", 0.6667, 0.1667, 0.4355], ["Ga", 0.8333, 0.5, 0.4355], ["Ga", 0.0, 0.8333, 0.4355], ["Ga", 1.0, 0.3333, 0.4355], ["N", 0.0, 0.5, 0.4218], ["N", 0.1667, 0.8333, 0.4218], ["N", 0.0, 0.0, 0.4218], ["N", 0.1667, 0.3333, 0.4218], ["N", 0.3333, 0.6667, 0.4218], ["N", 0.3333, 0.1667, 0.4218], ["N", 0.5, 0.5, 0.4218], ["N", 0.6667, 0.8333, 0.4218], ["N", 0.5, 0.0, 0.4218], ["N", 0.6667, 0.3333, 0.4218], ["N", 0.8333, 0.6667, 0.4218], ["N", 0.8333, 0.1667, 0.4218], ["Ga", 0.0, 0.5, 0.3797], ["Ga", 0.1667, 0.8333, 0.3797], ["Ga", 0.0, 0.0, 0.3797], ["Ga", 0.1667, 0.3333, 0.3797], ["Ga", 0.3333, 0.6667, 0.3797], ["Ga", 0.3333, 0.1667, 0.3797], ["Ga", 0.5, 0.5, 0.3797], ["Ga", 0.6667, 0.8333, 0.3797], ["Ga", 0.5, 0.0, 0.3797], ["Ga", 0.6667, 0.3333, 0.3797], ["Ga", 0.8333, 0.6667, 0.3797], ["Ga", 0.8333, 0.1667, 0.3797], ["N", 0.1667, 0.6667, 0.366], ["N", 0.3333, 1.0, 0.366], ["N", 0.1667, 0.1667, 0.366], ["N", 0.3333, 0.5, 0.366], ["N", 0.5, 0.8333, 0.366], ["N", 0.5, 0.3333, 0.366], ["N", 0.6667, 0.6667, 0.366], ["N", 0.8333, 1.0, 0.366], ["N", 0.6667, 0.1667, 0.366], ["N", 0.8333, 0.5, 0.366], ["N", 0.0, 0.8333, 0.366], ["N", 1.0, 0.3333, 0.366], ["H", 0.3333, 1.0, 0.344], ["H", 0.1667, 0.1667, 0.344], ["H", 0.3333, 0.5, 0.344], ["H", 0.5, 0.8333, 0.344], ["H", 0.6667, 0.6667, 0.344], ["H", 0.6667, 0.1667, 0.344], ["H", 0.8333, 0.5, 0.344], ["H", 0.0, 0.8333, 0.344], ["H", 1.0, 0.3333, 0.344], ["Ga", 0.994, 0.4951, 0.0006], ["Ga", 0.1585, 0.8279, 0.0003], ["Ga", 0.0013, 0.9938, 0.0013], ["Ga", 0.1598, 0.3226, 0.997], ["Ga", 0.3262, 0.66, 0.9971], ["Ga", 0.3374, 0.1702, 0.9996], ["Ga", 0.4986, 0.4974, 0.0018], ["Ga", 0.6662, 0.8324, 0.9997], ["Ga", 0.495, 0.9974, 0.9967], ["Ga", 0.6694, 0.3313, 0.0033], ["Ga", 0.8334, 0.6681, 0.0034], ["Ga", 0.8261, 0.1558, 0.9992], ["N", 0.1626, 0.6618, 0.0132], ["N", 0.3297, 0.9979, 0.0121], ["N", 0.1682, 0.1645, 0.0132], ["N", 0.3272, 0.4941, 0.0121], ["N", 0.4944, 0.8296, 0.0114], ["N", 0.5027, 0.3328, 0.0151], ["N", 0.6628, 0.6656, 0.0142], ["N", 0.8347, 0.996, 0.0142], ["N", 0.6611, 0.1587, 0.0136], ["N", 0.8329, 0.5, 0.0153], ["N", 0.9996, 0.8309, 0.0167], ["N", 0.994, 0.3263, 0.0124], ["Ga", 0.1665, 0.6663, 0.0554], ["Ga", 0.3332, 0.9999, 0.0549], ["Ga", 0.1672, 0.1669, 0.0554], ["Ga", 0.3316, 0.4993, 0.0549], ["Ga", 0.4988, 0.8329, 0.0545], ["Ga", 0.5, 0.3331, 0.0566], ["Ga", 0.6661, 0.6671, 0.0562], ["Ga", 0.8338, 0.9995, 0.0558], ["Ga", 0.6657, 0.1643, 0.0557], ["Ga", 0.834, 0.5003, 0.0568], ["Ga", 0.0008, 0.8337, 0.0572], ["Ga", 0.9994, 0.3319, 0.055], ["N", 0.0, 0.5, 0.0696], ["N", 0.1667, 0.8333, 0.0696], ["N", 0.0, 0.0, 0.0696], ["N", 0.1667, 0.3333, 0.0696], ["N", 0.3333, 0.6667, 0.0696], ["N", 0.3333, 0.1667, 0.0696], ["N", 0.5, 0.5, 0.0696], ["N", 0.6667, 0.8333, 0.0696], ["N", 0.5, 0.0, 0.0696], ["N", 0.6667, 0.3333, 0.0696], ["N", 0.8333, 0.6667, 0.0696], ["N", 0.8333, 0.1667, 0.0696], ["Ga", 0.0, 0.5, 0.1116], ["Ga", 0.1667, 0.8333, 0.1116], ["Ga", 0.0, 0.0, 0.1116], ["Ga", 0.1667, 0.3333, 0.1116], ["Ga", 0.3333, 0.6667, 0.1116], ["Ga", 0.3333, 0.1667, 0.1116], ["Ga", 0.5, 0.5, 0.1116], ["Ga", 0.6667, 0.8333, 0.1116], ["Ga", 0.5, 0.0, 0.1116], ["Ga", 0.6667, 0.3333, 0.1116], ["Ga", 0.8333, 0.6667, 0.1116], ["Ga", 0.8333, 0.1667, 0.1116], ["N", 0.1667, 0.6667, 0.1254], ["N", 0.3333, 1.0, 0.1254], ["N", 0.1667, 0.1667, 0.1254], ["N", 0.3333, 0.5, 0.1254], ["N", 0.5, 0.8333, 0.1254], ["N", 0.5, 0.3333, 0.1254], ["N", 0.6667, 0.6667, 0.1254], ["N", 0.8333, 1.0, 0.1254], ["N", 0.6667, 0.1667, 0.1254], ["N", 0.8333, 0.5, 0.1254], ["N", 0.0, 0.8333, 0.1254], ["N", 1.0, 0.3333, 0.1254], ["Ga", 0.1667, 0.6667, 0.1674], ["Ga", 0.3333, 1.0, 0.1674], ["Ga", 0.1667, 0.1667, 0.1674], ["Ga", 0.3333, 0.5, 0.1674], ["Ga", 0.5, 0.8333, 0.1674], ["Ga", 0.5, 0.3333, 0.1674], ["Ga", 0.6667, 0.6667, 0.1674], ["Ga", 0.8333, 1.0, 0.1674], ["Ga", 0.6667, 0.1667, 0.1674], ["Ga", 0.8333, 0.5, 0.1674], ["Ga", 0.0, 0.8333, 0.1674], ["Ga", 1.0, 0.3333, 0.1674], ["N", 0.0, 0.5, 0.1812], ["N", 0.1667, 0.8333, 0.1812], ["N", 0.0, 0.0, 0.1812], ["N", 0.1667, 0.3333, 0.1812], ["N", 0.3333, 0.6667, 0.1812], ["N", 0.3333, 0.1667, 0.1812], ["N", 0.5, 0.5, 0.1812], ["N", 0.6667, 0.8333, 0.1812], ["N", 0.5, 0.0, 0.1812], ["N", 0.6667, 0.3333, 0.1812], ["N", 0.8333, 0.6667, 0.1812], ["N", 0.8333, 0.1667, 0.1812], ["Ga", 0.0, 0.5, 0.2233], ["Ga", 0.1667, 0.8333, 0.2233], ["Ga", 0.0, 0.0, 0.2233], ["Ga", 0.1667, 0.3333, 0.2233], ["Ga", 0.3333, 0.6667, 0.2233], ["Ga", 0.3333, 0.1667, 0.2233], ["Ga", 0.5, 0.5, 0.2233], ["Ga", 0.6667, 0.8333, 0.2233], ["Ga", 0.5, 0.0, 0.2233], ["Ga", 0.6667, 0.3333, 0.2233], ["Ga", 0.8333, 0.6667, 0.2233], ["Ga", 0.8333, 0.1667, 0.2233], ["N", 0.1667, 0.6667, 0.237], ["N", 0.3333, 1.0, 0.237], ["N", 0.1667, 0.1667, 0.237], ["N", 0.3333, 0.5, 0.237], ["N", 0.5, 0.8333, 0.237], ["N", 0.5, 0.3333, 0.237], ["N", 0.6667, 0.6667, 0.237], ["N", 0.8333, 1.0, 0.237], ["N", 0.6667, 0.1667, 0.237], ["N", 0.8333, 0.5, 0.237], ["N", 0.0, 0.8333, 0.237], ["N", 1.0, 0.3333, 0.237], ["H", 0.3333, 1.0, 0.2589], ["H", 0.1667, 0.1667, 0.2589], ["H", 0.3333, 0.5, 0.2589], ["H", 0.5, 0.8333, 0.2589], ["H", 0.6667, 0.6667, 0.2589], ["H", 0.6667, 0.1667, 0.2589], ["H", 0.8333, 0.5, 0.2589], ["H", 0.0, 0.8333, 0.2589], ["H", 1.0, 0.3333, 0.2589], ["O", 0.3707, 0.8119, 0.8364], ["Y", 0.156, 0.5988, 0.6753], ["B", 0.5448, 0.5064, 0.672], ["O", 0.9778, 0.4813, 0.6396], ["B", 0.0148, 0.7388, 0.6553], ["B", 0.8308, 0.4382, 0.9486], ["O", 0.7019, 0.066, 0.7396], ["O", 0.0098, 0.7121, 0.8821], ["O", 0.2887, 0.4538, 0.8972], ["B", 0.0518, 0.8458, 0.8971], ["Y", 0.8508, 0.2167, 0.6945], ["O", 0.6856, 0.4767, 0.813], ["O", 0.5176, 0.3653, 0.9222], ["O", 0.8334, 0.1318, 0.6438], ["O", 0.8073, 0.9864, 0.9203], ["O", 0.5003, 0.5729, 0.8493], ["O", 0.8787, 0.814, 0.7167], ["O", 0.3396, 0.6698, 0.7032], ["O", 0.6871, 0.8472, 0.9601], ["Y", 0.6722, 0.9281, 0.8825], ["B", 0.2256, 0.1674, 0.8279], ["O", 0.8606, 0.02, 0.7662], ["Y", 0.3265, 0.9729, 0.8616], ["B", 0.7506, 0.9977, 0.6548], ["O", 0.0148, 0.9586, 0.9629], ["O", 0.6008, 0.6255, 0.6896], ["O", 0.8798, 0.6843, 0.6447], ["Y", 0.037, 0.0642, 0.9203], ["Y", 0.5787, 0.192, 0.9291], ["O", 0.4411, 0.8686, 0.8923], ["Y", 0.7963, 0.6036, 0.699], ["O", 0.1852, 0.4636, 0.8403], ["O", 0.889, 0.8189, 0.7923], ["O", 0.1334, 0.2952, 0.9579], ["B", 0.8347, 0.1014, 0.7488], ["O", 0.1696, 0.2864, 0.6403], ["Y", 0.6207, 0.2578, 0.7989], ["O", 0.0148, 0.9357, 0.8814], ["O", 0.7851, 0.1019, 0.9608], ["O", 0.8599, 0.6971, 0.9646], ["B", 0.7465, 0.0588, 0.8267], ["O", 0.31, 0.1654, 0.6423], ["Y", 0.1031, 0.9693, 0.7058], ["Y", 0.3961, 0.228, 0.7377], ["B", 0.6427, 0.2178, 0.8722], ["O", 0.8071, 0.4762, 0.923], ["O", 0.0385, 0.4107, 0.8008], ["B", 0.1845, 0.3162, 0.8937], ["O", 0.1187, 0.809, 0.9609], ["O", 0.5034, 0.0099, 0.6441], ["O", 0.6391, 0.1833, 0.7056], ["O", 0.1137, 0.512, 0.7539], ["O", 0.1658, 0.6329, 0.9004], ["O", 0.3299, 0.0714, 0.7014], ["O", 0.5155, 0.4866, 0.962], ["Y", 0.4898, 0.1665, 0.6697], ["Y", 0.8202, 0.5563, 0.8499], ["O", 0.9614, 0.8108, 0.9232], ["B", 0.0524, 0.6148, 0.8844], ["O", 0.4836, 0.05, 0.8235], ["O", 0.7718, 0.5478, 0.7449], ["O", 0.7426, 0.7755, 0.8548], ["B", 0.8661, 0.5458, 0.7629], ["B", 0.1747, 0.1429, 0.6496], ["O", 0.6939, 0.1557, 0.8907], ["O", 0.6895, 0.8738, 0.6394], ["O", 0.0316, 0.7297, 0.6848], ["B", 0.6291, 0.1379, 0.7334], ["Y", 0.3557, 0.6455, 0.8689], ["O", 0.0907, 0.3653, 0.6818], ["O", 0.9682, 0.6636, 0.7768], ["B", 0.1368, 0.288, 0.6694], ["O", 0.5064, 0.1905, 0.8793], ["B", 0.8518, 0.4203, 0.6544], ["O", 0.1503, 0.1764, 0.6801], ["B", 0.177, 0.4515, 0.8113], ["B", 0.014, 0.4537, 0.7733], ["O", 0.5733, 0.7023, 0.8931], ["B", 0.4869, 0.9295, 0.827], ["Y", 0.708, 0.6181, 0.9267], ["O", 0.5012, 0.5251, 0.6453], ["O", 0.3898, 0.2256, 0.9608], ["Y", 0.4404, 0.3685, 0.8764], ["O", 0.7785, 0.1719, 0.8114], ["O", 0.2948, 0.3579, 0.7388], ["O", 0.2729, 0.4595, 0.7925], ["O", 0.7213, 0.3431, 0.6421], ["O", 0.8685, 0.4327, 0.6838], ["O", 0.4548, 0.2938, 0.7817], ["O", 0.9611, 0.4715, 0.9597], ["B", 0.9929, 0.817, 0.9536], ["O", 0.7217, 0.3077, 0.8512], ["O", 0.11, 0.1616, 0.8144], ["Y", 0.3338, 0.5609, 0.7451], ["O", 0.8741, 0.4247, 0.769], ["O", 0.136, 0.7855, 0.6405], ["O", 0.2868, 0.6456, 0.9579], ["O", 0.2046, 0.0391, 0.8366], ["O", 0.2026, 0.917, 0.9033], ["O", 0.9464, 0.2163, 0.7364], ["Y", 0.4928, 0.4834, 0.8023], ["Y", 0.9574, 0.933, 0.8366], ["O", 0.5549, 0.3966, 0.6822], ["O", 0.5436, 0.6449, 0.7661], ["Y", 0.5136, 0.7558, 0.6728], ["O", 0.6165, 0.934, 0.8289], ["O", 0.0575, 0.019, 0.6406], ["O", 0.4731, 0.0055, 0.9566], ["O", 0.9851, 0.7381, 0.8257], ["O", 0.0459, 0.2793, 0.8951], ["O", 0.978, 0.4996, 0.8679], ["Y", 0.1132, 0.2125, 0.7664], ["B", 0.4653, 0.3568, 0.9493], ["O", 0.7095, 0.3406, 0.9638], ["Y", 0.1324, 0.4587, 0.9338], ["Y", 0.3014, 0.8262, 0.9315], ["B", 0.948, 0.7387, 0.798], ["O", 0.7227, 0.9834, 0.6833], ["O", 0.3455, 0.289, 0.8346], ["Y", 0.9482, 0.3065, 0.8487], ["Y", 0.7627, 0.7921, 0.7553], ["B", 0.6265, 0.6592, 0.8677], ["O", 0.6662, 0.5543, 0.88], ["B", 0.758, 0.9782, 0.9481], ["O", 0.3256, 0.6624, 0.6438], ["O", 0.1669, 0.0746, 0.7459], ["O", 0.5603, 0.1627, 0.754], ["O", 0.2234, 0.2172, 0.8937], ["O", 0.8425, 0.0638, 0.8474]]}, "structure_after_r2scan": {"lattice_angstrom": [[9.567, 5.524, 0.0], [-9.567, 5.524, 0.0], [0.0, 0.0, 46.532]], "sites_fractional": [["Ga", 0.9992, 0.5003, 0.6001], ["Ga", 0.1651, 0.8303, 0.6022], ["Ga", 0.0063, 0.0018, 0.6025], ["Ga", 0.1675, 0.3329, 0.601], ["Ga", 0.3327, 0.6674, 0.6048], ["Ga", 0.3308, 0.1651, 0.603], ["Ga", 0.4999, 0.5006, 0.6054], ["Ga", 0.6693, 0.8371, 0.6008], ["Ga", 0.499, 0.0015, 0.6063], ["Ga", 0.6752, 0.3339, 0.6027], ["Ga", 0.8388, 0.6709, 0.6041], ["Ga", 0.8334, 0.1621, 0.6033], ["N", 0.168, 0.6651, 0.5885], ["N", 0.3318, 0.9989, 0.5899], ["N", 0.1696, 0.1689, 0.5875], ["N", 0.3351, 0.5013, 0.59], ["N", 0.4986, 0.8344, 0.5899], ["N", 0.5038, 0.3337, 0.5916], ["N", 0.6687, 0.6665, 0.5908], ["N", 0.8396, 0.0011, 0.5885], ["N", 0.6685, 0.1646, 0.5895], ["N", 0.8336, 0.5042, 0.5884], ["N", 0.0007, 0.834, 0.5886], ["N", 0.9987, 0.3308, 0.5894], ["Ga", 0.1678, 0.667, 0.547], ["Ga", 0.3336, 0.9999, 0.5478], ["Ga", 0.167, 0.1665, 0.5465], ["Ga", 0.3341, 0.501, 0.5477], ["Ga", 0.4988, 0.8339, 0.5479], ["Ga", 0.5005, 0.3336, 0.5482], ["Ga", 0.6672, 0.6662, 0.5479], ["Ga", 0.8349, 0.0007, 0.5469], ["Ga", 0.6664, 0.1655, 0.5477], ["Ga", 0.8329, 0.501, 0.5468], ["Ga", 0.9998, 0.8333, 0.5471], ["Ga", 0.9993, 0.3322, 0.5471], ["N", 0.0, 0.5, 0.5334], ["N", 0.1667, 0.8333, 0.5334], ["N", 0.0, 0.0, 0.5334], ["N", 0.1667, 0.3333, 0.5334], ["N", 0.3333, 0.6667, 0.5334], ["N", 0.3333, 0.1667, 0.5334], ["N", 0.5, 0.5, 0.5334], ["N", 0.6667, 0.8333, 0.5334], ["N", 0.5, 0.0, 0.5334], ["N", 0.6667, 0.3333, 0.5334], ["N", 0.8333, 0.6667, 0.5334], ["N", 0.8333, 0.1667, 0.5334], ["Ga", 0.0, 0.5, 0.4913], ["Ga", 0.1667, 0.8333, 0.4913], ["Ga", 0.0, 0.0, 0.4913], ["Ga", 0.1667, 0.3333, 0.4913], ["Ga", 0.3333, 0.6667, 0.4913], ["Ga", 0.3333, 0.1667, 0.4913], ["Ga", 0.5, 0.5, 0.4913], ["Ga", 0.6667, 0.8333, 0.4913], ["Ga", 0.5, 0.0, 0.4913], ["Ga", 0.6667, 0.3333, 0.4913], ["Ga", 0.8333, 0.6667, 0.4913], ["Ga", 0.8333, 0.1667, 0.4913], ["N", 0.1667, 0.6667, 0.4776], ["N", 0.3333, 1.0, 0.4776], ["N", 0.1667, 0.1667, 0.4776], ["N", 0.3333, 0.5, 0.4776], ["N", 0.5, 0.8333, 0.4776], ["N", 0.5, 0.3333, 0.4776], ["N", 0.6667, 0.6667, 0.4776], ["N", 0.8333, 1.0, 0.4776], ["N", 0.6667, 0.1667, 0.4776], ["N", 0.8333, 0.5, 0.4776], ["N", 0.0, 0.8333, 0.4776], ["N", 1.0, 0.3333, 0.4776], ["Ga", 0.1667, 0.6667, 0.4355], ["Ga", 0.3333, 1.0, 0.4355], ["Ga", 0.1667, 0.1667, 0.4355], ["Ga", 0.3333, 0.5, 0.4355], ["Ga", 0.5, 0.8333, 0.4355], ["Ga", 0.5, 0.3333, 0.4355], ["Ga", 0.6667, 0.6667, 0.4355], ["Ga", 0.8333, 1.0, 0.4355], ["Ga", 0.6667, 0.1667, 0.4355], ["Ga", 0.8333, 0.5, 0.4355], ["Ga", 0.0, 0.8333, 0.4355], ["Ga", 1.0, 0.3333, 0.4355], ["N", 0.0, 0.5, 0.4218], ["N", 0.1667, 0.8333, 0.4218], ["N", 0.0, 0.0, 0.4218], ["N", 0.1667, 0.3333, 0.4218], ["N", 0.3333, 0.6667, 0.4218], ["N", 0.3333, 0.1667, 0.4218], ["N", 0.5, 0.5, 0.4218], ["N", 0.6667, 0.8333, 0.4218], ["N", 0.5, 0.0, 0.4218], ["N", 0.6667, 0.3333, 0.4218], ["N", 0.8333, 0.6667, 0.4218], ["N", 0.8333, 0.1667, 0.4218], ["Ga", 0.0, 0.5, 0.3797], ["Ga", 0.1667, 0.8333, 0.3797], ["Ga", 0.0, 0.0, 0.3797], ["Ga", 0.1667, 0.3333, 0.3797], ["Ga", 0.3333, 0.6667, 0.3797], ["Ga", 0.3333, 0.1667, 0.3797], ["Ga", 0.5, 0.5, 0.3797], ["Ga", 0.6667, 0.8333, 0.3797], ["Ga", 0.5, 0.0, 0.3797], ["Ga", 0.6667, 0.3333, 0.3797], ["Ga", 0.8333, 0.6667, 0.3797], ["Ga", 0.8333, 0.1667, 0.3797], ["N", 0.1667, 0.6667, 0.366], ["N", 0.3333, 1.0, 0.366], ["N", 0.1667, 0.1667, 0.366], ["N", 0.3333, 0.5, 0.366], ["N", 0.5, 0.8333, 0.366], ["N", 0.5, 0.3333, 0.366], ["N", 0.6667, 0.6667, 0.366], ["N", 0.8333, 1.0, 0.366], ["N", 0.6667, 0.1667, 0.366], ["N", 0.8333, 0.5, 0.366], ["N", 0.0, 0.8333, 0.366], ["N", 1.0, 0.3333, 0.366], ["H", 0.3333, 1.0, 0.344], ["H", 0.1667, 0.1667, 0.344], ["H", 0.3333, 0.5, 0.344], ["H", 0.5, 0.8333, 0.344], ["H", 0.6667, 0.6667, 0.344], ["H", 0.6667, 0.1667, 0.344], ["H", 0.8333, 0.5, 0.344], ["H", 0.0, 0.8333, 0.344], ["H", 1.0, 0.3333, 0.344], ["Ga", 0.9948, 0.4978, 0.0001], ["Ga", 0.1596, 0.8314, 0.0002], ["Ga", 0.0033, 0.998, 0.0014], ["Ga", 0.1613, 0.3255, 0.9968], ["Ga", 0.3262, 0.6614, 0.9974], ["Ga", 0.339, 0.1742, 0.999], ["Ga", 0.5003, 0.5011, 0.0022], ["Ga", 0.6683, 0.8362, 0.9994], ["Ga", 0.4962, 0.0011, 0.9971], ["Ga", 0.6705, 0.3338, 0.0023], ["Ga", 0.8355, 0.6729, 0.0025], ["Ga", 0.8285, 0.1595, 0.9997], ["N", 0.1629, 0.6646, 0.0132], ["N", 0.3305, 0.0016, 0.0122], ["N", 0.1705, 0.1682, 0.0132], ["N", 0.3282, 0.4962, 0.0123], ["N", 0.4958, 0.8321, 0.0112], ["N", 0.5044, 0.3354, 0.0148], ["N", 0.6653, 0.6695, 0.0141], ["N", 0.8362, 0.9988, 0.0145], ["N", 0.6631, 0.1624, 0.0137], ["N", 0.8335, 0.5033, 0.0146], ["N", 0.001, 0.8343, 0.0166], ["N", 0.9964, 0.3301, 0.0125], ["Ga", 0.1663, 0.6666, 0.0553], ["Ga", 0.3331, 0.0005, 0.0548], ["Ga", 0.1677, 0.1675, 0.0553], ["Ga", 0.3314, 0.4994, 0.0549], ["Ga", 0.499, 0.8332, 0.0544], ["Ga", 0.5003, 0.3331, 0.0563], ["Ga", 0.6667, 0.6677, 0.056], ["Ga", 0.8339, 0.9997, 0.0559], ["Ga", 0.6658, 0.165, 0.0556], ["Ga", 0.8339, 0.5007, 0.0563], ["Ga", 0.0008, 0.8339, 0.0571], ["Ga", 0.9999, 0.3326, 0.055], ["N", 0.0, 0.5, 0.0696], ["N", 0.1667, 0.8333, 0.0696], ["N", 0.0, 0.0, 0.0696], ["N", 0.1667, 0.3333, 0.0696], ["N", 0.3333, 0.6667, 0.0696], ["N", 0.3333, 0.1667, 0.0696], ["N", 0.5, 0.5, 0.0696], ["N", 0.6667, 0.8333, 0.0696], ["N", 0.5, 0.0, 0.0696], ["N", 0.6667, 0.3333, 0.0696], ["N", 0.8333, 0.6667, 0.0696], ["N", 0.8333, 0.1667, 0.0696], ["Ga", 0.0, 0.5, 0.1116], ["Ga", 0.1667, 0.8333, 0.1116], ["Ga", 0.0, 0.0, 0.1116], ["Ga", 0.1667, 0.3333, 0.1116], ["Ga", 0.3333, 0.6667, 0.1116], ["Ga", 0.3333, 0.1667, 0.1116], ["Ga", 0.5, 0.5, 0.1116], ["Ga", 0.6667, 0.8333, 0.1116], ["Ga", 0.5, 0.0, 0.1116], ["Ga", 0.6667, 0.3333, 0.1116], ["Ga", 0.8333, 0.6667, 0.1116], ["Ga", 0.8333, 0.1667, 0.1116], ["N", 0.1667, 0.6667, 0.1254], ["N", 0.3333, 1.0, 0.1254], ["N", 0.1667, 0.1667, 0.1254], ["N", 0.3333, 0.5, 0.1254], ["N", 0.5, 0.8333, 0.1254], ["N", 0.5, 0.3333, 0.1254], ["N", 0.6667, 0.6667, 0.1254], ["N", 0.8333, 1.0, 0.1254], ["N", 0.6667, 0.1667, 0.1254], ["N", 0.8333, 0.5, 0.1254], ["N", 0.0, 0.8333, 0.1254], ["N", 1.0, 0.3333, 0.1254], ["Ga", 0.1667, 0.6667, 0.1674], ["Ga", 0.3333, 1.0, 0.1674], ["Ga", 0.1667, 0.1667, 0.1674], ["Ga", 0.3333, 0.5, 0.1674], ["Ga", 0.5, 0.8333, 0.1674], ["Ga", 0.5, 0.3333, 0.1674], ["Ga", 0.6667, 0.6667, 0.1674], ["Ga", 0.8333, 1.0, 0.1674], ["Ga", 0.6667, 0.1667, 0.1674], ["Ga", 0.8333, 0.5, 0.1674], ["Ga", 0.0, 0.8333, 0.1674], ["Ga", 1.0, 0.3333, 0.1674], ["N", 0.0, 0.5, 0.1812], ["N", 0.1667, 0.8333, 0.1812], ["N", 0.0, 0.0, 0.1812], ["N", 0.1667, 0.3333, 0.1812], ["N", 0.3333, 0.6667, 0.1812], ["N", 0.3333, 0.1667, 0.1812], ["N", 0.5, 0.5, 0.1812], ["N", 0.6667, 0.8333, 0.1812], ["N", 0.5, 0.0, 0.1812], ["N", 0.6667, 0.3333, 0.1812], ["N", 0.8333, 0.6667, 0.1812], ["N", 0.8333, 0.1667, 0.1812], ["Ga", 0.0, 0.5, 0.2233], ["Ga", 0.1667, 0.8333, 0.2233], ["Ga", 0.0, 0.0, 0.2233], ["Ga", 0.1667, 0.3333, 0.2233], ["Ga", 0.3333, 0.6667, 0.2233], ["Ga", 0.3333, 0.1667, 0.2233], ["Ga", 0.5, 0.5, 0.2233], ["Ga", 0.6667, 0.8333, 0.2233], ["Ga", 0.5, 0.0, 0.2233], ["Ga", 0.6667, 0.3333, 0.2233], ["Ga", 0.8333, 0.6667, 0.2233], ["Ga", 0.8333, 0.1667, 0.2233], ["N", 0.1667, 0.6667, 0.237], ["N", 0.3333, 1.0, 0.237], ["N", 0.1667, 0.1667, 0.237], ["N", 0.3333, 0.5, 0.237], ["N", 0.5, 0.8333, 0.237], ["N", 0.5, 0.3333, 0.237], ["N", 0.6667, 0.6667, 0.237], ["N", 0.8333, 1.0, 0.237], ["N", 0.6667, 0.1667, 0.237], ["N", 0.8333, 0.5, 0.237], ["N", 0.0, 0.8333, 0.237], ["N", 1.0, 0.3333, 0.237], ["H", 0.3333, 1.0, 0.2589], ["H", 0.1667, 0.1667, 0.2589], ["H", 0.3333, 0.5, 0.2589], ["H", 0.5, 0.8333, 0.2589], ["H", 0.6667, 0.6667, 0.2589], ["H", 0.6667, 0.1667, 0.2589], ["H", 0.8333, 0.5, 0.2589], ["H", 0.0, 0.8333, 0.2589], ["H", 1.0, 0.3333, 0.2589], ["O", 0.3597, 0.8468, 0.8436], ["Y", 0.1494, 0.6053, 0.6755], ["B", 0.5426, 0.5129, 0.6704], ["O", 0.9763, 0.4879, 0.6395], ["B", 0.0101, 0.7443, 0.6554], ["B", 0.8279, 0.4423, 0.9482], ["O", 0.6455, 0.043, 0.7456], ["O", 0.0139, 0.7143, 0.8831], ["O", 0.2975, 0.4635, 0.8972], ["B", 0.0637, 0.8516, 0.8968], ["Y", 0.8337, 0.2222, 0.6909], ["O", 0.6871, 0.5008, 0.8129], ["O", 0.5199, 0.3832, 0.9217], ["O", 0.826, 0.1285, 0.6434], ["O", 0.8239, 0.001, 0.921], ["O", 0.511, 0.6, 0.8508], ["O", 0.8653, 0.8193, 0.7147], ["O", 0.3275, 0.671, 0.7041], ["O", 0.6945, 0.8555, 0.9599], ["Y", 0.676, 0.9456, 0.8852], ["B", 0.2081, 0.213, 0.8253], ["O", 0.8247, 0.0077, 0.7658], ["Y", 0.2845, 0.0034, 0.8585], ["B", 0.7395, 0.9954, 0.6548], ["O", 0.0239, 0.9707, 0.9629], ["O", 0.591, 0.6273, 0.6892], ["O", 0.8753, 0.6873, 0.6446], ["Y", 0.0515, 0.0753, 0.9204], ["Y", 0.5568, 0.193, 0.9287], ["O", 0.4579, 0.8619, 0.8991], ["Y", 0.7882, 0.6075, 0.6985], ["O", 0.1952, 0.5061, 0.8425], ["O", 0.8967, 0.8363, 0.7928], ["O", 0.1373, 0.2976, 0.9576], ["B", 0.7822, 0.0767, 0.7484], ["O", 0.1604, 0.2877, 0.6403], ["Y", 0.617, 0.2776, 0.7999], ["O", 0.0474, 0.9482, 0.878], ["O", 0.7952, 0.1098, 0.9616], ["O", 0.8636, 0.7123, 0.964], ["B", 0.7404, 0.0825, 0.8295], ["O", 0.3035, 0.1705, 0.6429], ["Y", 0.0863, 0.9735, 0.705], ["Y", 0.3575, 0.215, 0.745], ["B", 0.6239, 0.226, 0.8722], ["O", 0.8112, 0.4951, 0.924], ["O", 0.0466, 0.4632, 0.8042], ["B", 0.1973, 0.3249, 0.8937], ["O", 0.12, 0.8146, 0.9609], ["O", 0.4956, 0.0239, 0.6445], ["O", 0.6287, 0.1793, 0.707], ["O", 0.0873, 0.4611, 0.7542], ["O", 0.1666, 0.6337, 0.9014], ["O", 0.3169, 0.0812, 0.7046], ["O", 0.5182, 0.4975, 0.9625], ["Y", 0.4767, 0.1717, 0.6726], ["Y", 0.8271, 0.5638, 0.8497], ["O", 0.9728, 0.831, 0.9222], ["B", 0.0517, 0.614, 0.8857], ["O", 0.4652, 0.0725, 0.8237], ["O", 0.7833, 0.5737, 0.746], ["O", 0.7475, 0.8039, 0.8566], ["B", 0.8698, 0.5634, 0.7648], ["B", 0.1678, 0.1486, 0.6497], ["O", 0.6745, 0.1649, 0.8912], ["O", 0.6784, 0.871, 0.6397], ["O", 0.0259, 0.7376, 0.685], ["B", 0.6047, 0.1372, 0.7353], ["Y", 0.3645, 0.6682, 0.8719], ["O", 0.08, 0.3686, 0.6815], ["O", 0.9758, 0.6772, 0.7792], ["B", 0.1267, 0.2914, 0.6693], ["O", 0.4853, 0.196, 0.8789], ["B", 0.8498, 0.4297, 0.6539], ["O", 0.142, 0.1823, 0.6804], ["B", 0.1906, 0.5112, 0.8134], ["B", 0.0048, 0.4576, 0.7754], ["O", 0.5915, 0.7147, 0.8963], ["B", 0.474, 0.9599, 0.8322], ["Y", 0.7107, 0.634, 0.9264], ["O", 0.4941, 0.53, 0.6443], ["O", 0.3928, 0.2366, 0.9599], ["Y", 0.4512, 0.3929, 0.8757], ["O", 0.7792, 0.1925, 0.8125], ["O", 0.2746, 0.3586, 0.7444], ["O", 0.2957, 0.5448, 0.7953], ["O", 0.7213, 0.3442, 0.6419], ["O", 0.8644, 0.4451, 0.6833], ["O", 0.4437, 0.3055, 0.7863], ["O", 0.9573, 0.4699, 0.9596], ["B", 0.9984, 0.8286, 0.9533], ["O", 0.6995, 0.3187, 0.8515], ["O", 0.0947, 0.2189, 0.813], ["Y", 0.3286, 0.5692, 0.7468], ["O", 0.8696, 0.4383, 0.7704], ["O", 0.1316, 0.7888, 0.6408], ["O", 0.2816, 0.6412, 0.9586], ["O", 0.1858, 0.0796, 0.829], ["O", 0.2131, 0.9199, 0.9038], ["O", 0.8874, 0.1886, 0.7333], ["Y", 0.4882, 0.504, 0.8035], ["Y", 0.9472, 0.9487, 0.8362], ["O", 0.5634, 0.4081, 0.6794], ["O", 0.5422, 0.6437, 0.7641], ["Y", 0.5042, 0.7576, 0.6741], ["O", 0.6058, 0.9673, 0.8349], ["O", 0.0512, 0.0223, 0.6412], ["O", 0.4714, 0.0119, 0.9576], ["O", 0.9933, 0.7614, 0.8275], ["O", 0.0575, 0.2838, 0.8942], ["O", 0.9706, 0.4947, 0.8705], ["Y", 0.0657, 0.2173, 0.7629], ["B", 0.4676, 0.3708, 0.9489], ["O", 0.7044, 0.3405, 0.9625], ["Y", 0.1289, 0.4583, 0.9337], ["Y", 0.3061, 0.8274, 0.9323], ["B", 0.9565, 0.758, 0.7996], ["O", 0.7074, 0.9847, 0.6831], ["O", 0.3257, 0.3269, 0.8358], ["Y", 0.972, 0.3232, 0.847], ["Y", 0.7608, 0.7868, 0.7556], ["B", 0.6374, 0.6798, 0.8692], ["O", 0.6809, 0.5745, 0.8788], ["B", 0.7699, 0.9883, 0.9486], ["O", 0.3199, 0.667, 0.6442], ["O", 0.1266, 0.0735, 0.7461], ["O", 0.5471, 0.1856, 0.7541], ["O", 0.2392, 0.2277, 0.8942], ["O", 0.8398, 0.083, 0.8486]]}, "definitions": "The barrier for holes is the channel's valence edge less the insulator's, and that for electrons is the insulator's conduction edge less the channel's. By our own rule, the glass's valence edge passes over one filled level for every 20 anions, which in oxides usually puts it 0.2 to 0.7 eV under the highest, and with nitrogen can put it further. Its conduction edge passes over up to as many empty levels that are spread over fewer than ten atoms.", "run_times": ["r²SCAN and HSE06 on the channel's crystal (4 atoms): 11 s on 16 vCPUs (Intel Xeon).", "melt, quench and vibrations of the glass with PET-MAD, 6 runs (110 atoms): 955 to 2,350 s each on 4 vCPUs (AMD EPYC, Intel Xeon).", "r²SCAN relaxation of the glass in the DFT code, 6 runs (110 atoms): 108 to 601 s each on 16 vCPUs (AMD EPYC, Intel Xeon).", "levels of the glass in the DFT code, once with HSE06 and twice with dielectric-dependent PBE0, 6 runs (110 atoms): 161 to 484 s each on 16 vCPUs (AMD EPYC, Intel Xeon).", "melt and quench of the insulator on the channel with PET-MAD, 10 runs (297 atoms): 706 to 1,628 s each on 16 vCPUs (AMD EPYC, Intel Xeon).", "r²SCAN relaxation of the stack in the DFT code, 10 runs (387 atoms): 352 to 535 s each on 16 vCPUs (AMD EPYC, Intel Xeon)."]}